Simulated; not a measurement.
{"formula": "Mg2Rh9Zn", "space_group": "P4/mmm", "property": "optical response and colour of a metal", "method": {"name": "r²SCAN", "program": "dft", "known_error": "In our tests on 21 metals, its reflectance near 633 nm missed the measured one by 4 percentage points in the median, but by 19 to 28 in copper, TiN and AuAl₂, and in an earlier test by 38 in VN."}, "notes": ["The spectrum is that of independent particles, without local fields or spin–orbit coupling. The free electrons' damping isn't calculated, but taken as 0.1 eV. The transitions between bands are smeared by 0.1 eV, and their lifetimes, which would smooth peaks and dips, are left out.", "A reflectance is a flat surface's at normal incidence, and the colour is that of its mirror reflection in daylight. They and ε are means over polarisations. The film is free-standing and has that mean ε, and the sunlight is AM1.5G. The sphere is far smaller than the wavelength, and a value for a range is a mean over photon energy.", "The lowest plasmon is taken as the first energy at which ε₁ rises through zero with an ε₂ under 2, or under 5 if that zero is sharp. The strongest peak of energy loss can lie far higher. Over 8 eV ε₁ often grazes zero, so the plasmon can be many eV wide, and another zero could have counted. Its energy hasn't been tested against measurement."], "structure": {"cell": {"a": 3.822, "c": 11.515}, "sites": [["Mg", "2g", 0, 0, 0.332], ["Rh", "1c", 0.5, 0.5, 0], ["Rh", "2e", 0, 0.5, 0.5], ["Rh", "2h", 0.5, 0.5, 0.3313], ["Rh", "4i", 0, 0.5, 0.1625], ["Zn", "1a", 0, 0, 0]], "relaxed_in": "r²SCAN", "starting_structure": "a calculated one from the Alexandria database"}, "values": {"unscreened_plasma_energy_of_free_electrons_eV": 5.26, "least_unscreened_plasma_energy_over_polarisations_eV": 5.05, "polarisation_of_plasmon_and_onset": "none, as they are those of the mean ε", "lowest_plasmon_eV": 20.23, "interband_onset_eV": null, "reflectance_percent": {"450 nm": 72, "550 nm": 73, "633 nm": 79, "650 nm": 79}, "permittivity_at_633_nm": {"ε1": -26, "ε2": 23}, "interband_ε2": {"0.5 eV": 112, "0.75 eV": 76, "1 eV": 67, "1.25 eV": 70, "1.5 eV": 52, "2 eV": 21, "3 eV": 11, "5 eV": 6.7}, "plasmonic_quality_−ε1/ε2_at_633_nm": 1.1, "colour_CIELAB": {"L*": 89, "a*": 2, "b*": 2, "C*": 3}, "sunlight_absorbed_by_an_opaque_piece_percent": 23, "daylight_through_a_10_nm_film_percent": 17, "width_of_hyperbolic_range_eV": 0.0, "absorption_of_a_small_sphere_in_water_um2_per_um3": {"400 to 700 nm": 11, "700 to 1350 nm": 2.0}, "mean_interband_ε2_from_800_to_2500_nm": 72}, "ground_state": {"method": "r²SCAN", "program": "dft", "energy_above_hull_meV_per_atom": 85, "magnetic_order": "none"}, "notes_on_the_results": {"notes": ["The free electrons' plasma energy is 5.26 eV (5.4 across c and 5.0 along c). The mean ε₁ first rises through zero at 8.28 eV, but with an ε₂ of 2.5 that is too damped to count as a plasmon. With such a loss a zero counts only if its width is under a fifth of its energy, and this one's width is 7.61 eV. The lowest zero that is sharp, or has little loss, is the plasmon at 20.23 eV.", "Up to 8 eV, the mean ε₂ of the transitions between bands has a local peak of 7.4 at 5.2 eV. It is already over 1 at 0.3 eV, the lowest energy that is looked at, so no onset is given. A clear window, in which it stays under 1 just above the plasmon, is looked for only where the plasmon lies under 5 eV.", "Between 0.5 and 5 eV, a small sphere of it in water absorbs with its most prominent peak at 4.64 eV, where its cross-section for each volume is 93 μm² per μm³ and ε is −3.2 + 5.3i. The sphere's plasmon needs ε₁ near −3.5 and a small ε₂."]}, "run_times": {"this_property": ["r²SCAN single point with independent-particle optics (12 atoms, 384 k-points, 192-point k-mesh for the optics, 193 bands, k·p interpolation between the k-points): 2.8 min on 4 vCPUs (Intel Xeon)."]}}